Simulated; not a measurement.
{"formula": "Cu15Ta3Nb2S20", "space_group": "P-42m", "property": "refractive index and optical absorption", "method": {"name": "r²SCAN by independent particles, moved to HSE06's gap, without excitons, local fields, phonons or spin–orbit coupling", "program": "dft", "known_error": "In our tests on 54 crystals with direct gaps over 1.2 eV, it missed the refractive index measured below the gap by 3% on average, while Abbe numbers were about a quarter too high, and absorption near the edge was often only half the measured."}, "notes": ["The onsets share the error of HSE06's gap. In our tests on nine compounds of Cu with an early transition metal, HSE06 was usually too wide, by 0.3 eV on average, and in two such oxides of Ag it was within 0.25.", "The remaining notes are on the crystal's structure and ground state.", "r²SCAN puts Cu's and Ag's filled d levels too high, so such a compound's gap is typically 0.6 to 1.1 eV too narrow, and can close."], "values": {"refractive_index_at_long_wavelengths": 2.5, "electronic_permittivity": 6.27, "refractive_index_at_589_nm": 2.69, "birefringence_at_long_wavelengths": 0.0, "birefringence_at_589_nm": 0.0, "abbe_number": 10, "onset_of_direct_absorption_at_1_per_μm_eV": 3.14, "onset_above_band_gap_eV": 0.45, "onset_of_direct_absorption_at_10_per_μm_eV": 3.39, "direct_absorption_at_589_nm_per_μm": 0, "efficiency_of_an_ideal_solar_cell_0.5_μm_thick_by_direct_absorption_percent": 2.8}, "structure": {"cell": {"a": 5.49, "c": 27.449}, "sites": [["Cu", "1a", 0, 0, 0], ["Cu", "2f", 0.5, 0, 0.5], ["Cu", "2g", 0, 0, 0.1996], ["Cu", "2g", 0, 0, 0.3999], ["Cu", "4m", 0, 0.5, 0.0999], ["Cu", "4m", 0, 0.5, 0.2999], ["Ta", "1c", 0, 0, 0.5], ["Ta", "2g", 0, 0, 0.2998], ["Nb", "2g", 0, 0, 0.0999], ["S", "4n", 0.2431, 0.2431, 0.0513], ["S", "4n", 0.2425, 0.2425, 0.2513], ["S", "4n", 0.2425, 0.2425, 0.4515], ["S", "4n", 0.2425, 0.2425, 0.6516], ["S", "4n", 0.243, 0.243, 0.8515]], "relaxed_in": "r²SCAN", "starting_structure": "a guess, made by putting other elements into another crystal's structure, and relaxing or resizing it with learned potentials"}, "ground_state": {"method": "r²SCAN", "program": "dft", "energy_above_hull_meV_per_atom": 0, "magnetic_order": "none"}, "notes_on_the_results": {"notes": ["Every transition is moved up by 0.81 eV, which makes the least direct gap 2.90 eV, as in HSE06. The band gap in HSE06 is 2.69 eV, and without phonons nothing is absorbed between the two. The calculated cell is nearly 5 copies of a smaller one, whose bands it folds together, so the least direct gap here may be an indirect gap of that smaller cell.", "The transition across r²SCAN's least direct gap, at R in this cell's folded zone, is forbidden or nearly so: its Kane energy 2|p|²/m is under 0.01 eV. The first transition at that point whose mean Kane energy is 1 eV or more lies 1.02 eV higher.", "The polarisations' onsets lie close together: their spread, from where one reaches 1 per μm to where all do, is 0.03 eV.", "Up to 10 eV, the mean ε₂, smoothed by 0.1 eV, has peaks of 11 at 4.6 eV, 8.2 at 7.3 eV and 5.9 at 8.4 eV.", "Sunlight (AM1.5G) offers 4.1 mA/cm² above the band gap of 2.69 eV, of which a film 500 nm thick on a mirror, with no reflection at its front, absorbs 1.3 by direct transitions. With only the radiative loss of a perfect absorber with that gap, a film's efficiency would be 2.8%."]}, "run_times": {"this_property": ["HSE06 single point with band energies (40 atoms, 16 k-points, bands at 5 k-points): 87 s on 32 vCPUs (AMD EPYC).", "r²SCAN single point with independent-particle optics (40 atoms, 25 k-points, 417 bands, k·p interpolation between the k-points): 4.0 min on 4 vCPUs (AMD EPYC).", "r²SCAN single point with independent-particle optics (40 atoms, 25 k-points, 1 k-point for the optics, 89 empty bands): 2.5 min on 4 vCPUs (AMD EPYC).", "Together these used 73 vCPU-minutes."]}}